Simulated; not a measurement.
{"formula": "C15H14N2O5W", "space_group": "P2_1", "property": "relaxed structure and formation energy", "method": {"name": "r²SCAN+rVV10", "program": "dft", "known_error": "On molecular and organic crystals with hydrogen in our tests, none with a Hubbard U, it put 14 formation energies 0.1 eV per atom below their measured enthalpies, and made volumes 5% too small, on average. Its competing phases and elements may have used any of our builds. Put on one zero, their energies agreed within 0.13 meV per atom in nine of ten, but about one magnetic run in fifty ended in another state."}, "notes": ["The values with spin–orbit coupling rest on a further run, with no atom moved. All the others leave it out.", "The hull is built from a list of measured and predicted phases of these elements, in the same method. Most of those were relaxed by a learned potential and then loosely by DFT, which in a few left the potential's cell as it was.", "In our tests the cohesive energies of 22 transition metals missed by 0.4 eV per atom on average, and a compound carries its elements' errors in proportion.", "The formation energy leaves out zero-point energy, which matters with so much hydrogen.", "The cohesive energy is relative to free atoms, and not to free molecules.", "An organic compound can lie far above the hull and still keep, since its bonds change only over high barriers.", "The groups are judged by their atoms' distances, and leave out bonds to metals.", "A label such as N1 counts that element's sites, in the structure's order.", "The formation energy is relative to N₂ molecules, H₂ molecules, bcc W, graphite and O₂ molecules.", "Our list of phases has no other structure of this formula, so none was compared.", "In a crystal of molecules, the gap in r²SCAN+rVV10 was typically 35 to 45% narrower than by G₀W₀ in our tests."], "structure": {"cell": {"a": 6.516, "b": 10.519, "c": 11.489, "beta": 95.27}, "sites": [["N", "2a", 0.2021, -0.0035, 0.3004], ["N", "2a", 0.2964, 0.8386, 0.6887], ["H", "2a", 0.0234, 0.077, 0.4811], ["H", "2a", -0.0026, 0.7454, 0.2365], ["H", "2a", 0.0156, 0.8074, 0.0966], ["H", "2a", 0.0518, 0.098, 0.1576], ["H", "2a", 0.1563, 0.7476, 0.4132], ["H", "2a", 0.2011, 0.4164, 0.7075], ["H", "2a", 0.2081, 0.7539, 0.8387], ["H", "2a", 0.2403, 0.4571, 0.8572], ["H", "2a", 0.3174, 0.9186, 0.1494], ["H", "2a", 0.3471, 0.8209, 0.2747], ["H", "2a", 0.3386, 0.1653, 0.3667], ["H", "2a", 0.3599, 0.9097, 0.5275], ["H", "2a", 0.4254, 0.1147, 0.2313], ["H", "2a", 0.5075, 0.0339, 0.3629], ["W", "2a", 0.475, 0.9892, 0.797], ["C", "2a", 0.0172, 0.0544, 0.2411], ["C", "2a", 0.028, 0.8321, 0.1887], ["C", "2a", 0.0652, 0.6509, 0.5659], ["C", "2a", 0.0787, 0.6535, 0.6874], ["C", "2a", 0.123, 0.4386, 0.7851], ["C", "2a", 0.166, 0.7442, 0.5076], ["C", "2a", 0.1944, 0.7493, 0.7442], ["C", "2a", 0.2217, 0.0027, 0.8898], ["C", "2a", 0.2419, 0.8874, 0.2268], ["C", "2a", 0.2803, 0.8358, 0.5712], ["C", "2a", 0.2732, 0.479, 0.2939], ["C", "2a", 0.3706, 0.128, 0.6837], ["C", "2a", 0.3765, 0.0822, 0.3158], ["C", "2a", 0.3844, 0.6141, 0.0952], ["C", "2a", 0.3855, 0.3504, 0.0996], ["O", "2a", 0.0798, 0.0101, 0.9415], ["O", "2a", 0.1254, 0.4776, 0.3418], ["O", "2a", 0.304, 0.684, 0.0276], ["O", "2a", 0.2916, 0.276, 0.0443], ["O", "2a", 0.3251, 0.2077, 0.6175]], "relaxed_in": "r²SCAN+rVV10", "before_relaxation": {"source": "a measured one from the Crystallography Open Database", "space_group": "P2_1", "cell": {"a": 6.63, "b": 10.672, "c": 11.675, "beta": 96.64}, "sites": [["N", "2a", 0.1979, 0, 0.3048], ["N", "2a", 0.2925, 0.8382, 0.6915], ["H", "2a", 0.0037, 0.0863, 0.4742], ["H", "2a", 0.0045, 0.7605, 0.2358], ["H", "2a", 0.0179, 0.8171, 0.1089], ["H", "2a", 0.047, 0.0946, 0.1688], ["H", "2a", 0.1611, 0.7426, 0.4304], ["H", "2a", 0.1931, 0.42, 0.7174], ["H", "2a", 0.2001, 0.7526, 0.8263], ["H", "2a", 0.2203, 0.4565, 0.8522], ["H", "2a", 0.3092, 0.9197, 0.1671], ["H", "2a", 0.3254, 0.8304, 0.279], ["H", "2a", 0.3313, 0.1594, 0.3641], ["H", "2a", 0.3463, 0.8956, 0.5355], ["H", "2a", 0.407, 0.1113, 0.2465], ["H", "2a", 0.4844, 0.0433, 0.3657], ["W", "2a", 0.4751, 0.9868, 0.7983], ["C", "2a", 0.0132, 0.0567, 0.2425], ["C", "2a", 0.0296, 0.8374, 0.1922], ["C", "2a", 0.0703, 0.6508, 0.5682], ["C", "2a", 0.0815, 0.6548, 0.6876], ["C", "2a", 0.1199, 0.4418, 0.7839], ["C", "2a", 0.169, 0.7426, 0.5122], ["C", "2a", 0.193, 0.7497, 0.7446], ["C", "2a", 0.2301, 0.0051, 0.8913], ["C", "2a", 0.2394, 0.8927, 0.2334], ["C", "2a", 0.2783, 0.8337, 0.5751], ["C", "2a", 0.2815, 0.4749, 0.2926], ["C", "2a", 0.3653, 0.1271, 0.6881], ["C", "2a", 0.369, 0.0855, 0.3217], ["C", "2a", 0.3767, 0.6115, 0.0972], ["C", "2a", 0.392, 0.3492, 0.0953], ["O", "2a", 0.0952, 0.0138, 0.9427], ["O", "2a", 0.1418, 0.4722, 0.3406], ["O", "2a", 0.2947, 0.6807, 0.0313], ["O", "2a", 0.3028, 0.2761, 0.0404], ["O", "2a", 0.3203, 0.2051, 0.6253]]}}, "values": {"formation_energy_eV_per_atom": -0.263, "energy_above_hull_meV_per_atom": 296, "cohesive_energy_eV_per_atom": 5.14, "band_gap_eV": 2.69, "gap_is_direct": false, "least_direct_gap_eV": 2.71, "density_g_per_cm3": 2.06, "volume_Å3_per_atom": 10.6, "magnetic_order": "none", "formation_energy_with_spin_orbit_eV_per_atom": -0.26, "band_gap_with_spin_orbit_eV": 2.65, "least_direct_gap_with_spin_orbit_eV": 2.65, "covalent_groups_of_non_metals_per_formula_unit": {"C10H14N2": 1, "CO": 5}, "dimensions_of_bonding": 0, "is_polar": true, "nearest_neighbours_Å": {"H–C": 1.08, "C–O": 1.15, "N–C": 1.34, "C–C": 1.38, "W–C": 1.97}, "neighbours": {"N1": "3 C (1 at 1.45 and 2 at 1.46 Å)", "N2": "2 C at 1.34 Å (118° apart) and 1 W at 2.27 Å", "H1, H2, H3, H4, H5, H6, H7, H8, H9, H10, H11, H12, H13 and H14": "1 C at 1.08 to 1.11 Å", "W": "5 C at 1.97 to 2.05 Å and 1 N at 2.27 Å [WC₅N octahedron, angles 86 to 95°]", "C1": "1 H at 1.11 Å, 1 N at 1.46 Å and 2 C at 1.50 and 1.54 Å", "C2 and C5": "2 H at 1.09 Å (107 to 108° apart) and 2 C at 1.54 Å (C–C–C 104°)", "C3 and C6": "1 H at 1.08 Å and 2 C at 1.38 to 1.39 Å (C–C–C 119 to 120°)", "C4": "3 C (2 at 1.39 and 1 at 1.50 Å)", "C7 and C10": "1 H at 1.08 Å, 1 N at 1.34 Å and 1 C at 1.38 to 1.39 Å (N–C–C 122 to 124°)", "C8, C11, C12, C14 and C15": "1 O at 1.15 to 1.16 Å and 1 W at 1.97 to 2.05 Å (O–C–W 174 to 180°)", "C9": "2 H at 1.09 and 1.11 Å (107° apart), 1 N at 1.46 Å and 1 C at 1.54 Å (N–C–C 105°)", "C13": "3 H (2 at 1.09 and 1 at 1.10 Å) and 1 N at 1.45 Å", "O1, O2, O3, O4 and O5": "1 C at 1.15 to 1.16 Å"}, "lowest_mixture_of_other_formulas": [{"formula": "(NH4)2WO4", "space_group": "P2_1/c", "share_of_atoms": 0.405, "formation_energy_eV_per_atom": -1.077, "structure_is_by_analogy": true}, {"formula": "C", "share_of_atoms": 0.378}, {"formula": "CH4", "space_group": "I-43m", "share_of_atoms": 0.135, "formation_energy_eV_per_atom": -0.258, "structure_is_from": "the Materials Project"}, {"formula": "H2O", "space_group": "R-3", "share_of_atoms": 0.081, "formation_energy_eV_per_atom": -1.067, "structure_is_from": "the Materials Project"}], "energy_above_that_mixture_meV_per_atom": 296}, "measured": ["Measured at 100 K: a = 6.630 Å, b = 10.672 Å, c = 11.675 Å and β = 96.64° (Onani et al., Acta Crystallographica E, 2010; COD 2225522). The relaxed volume is 4.4% smaller. In the measured cell, the relaxed fractional coordinates put every atom but H within 0.13 Å of its measured place, and every H within 0.23 Å. A measured place of H is often rough, above all where it was found with X-rays, which hardly see H and put it too near the atom that it is bonded to. One C atom's nearest O in the measured crystal lies at 1.13 Å, and in the relaxed one those two lie 1.15 Å apart. Either the calculation or the measurement may be at fault, since published coordinates are often much less sure than the cell."], "notes_on_the_results": {"notes": ["DFT reaches this structure both by itself and after a learned potential has taken the relaxation's first steps. No distortion of lower symmetry was looked for, except any that an order of spins or orbitals brings, so the crystal may be unstable against one.", "The strongest bonds, judged by their lengths, form separate WC₁₅O₅N₂H₁₄ groups, and the shortest contact between those is H–H at 2.19 Å. Between atoms other than H it is O–O at 2.99 Å.", "No moments survive from a start with parallel spins.", "The band gap is indirect, from a point near k = (0.34, 0, −0.05) to the zone-boundary point k = (0, 0, 0.5). The least direct gap lies at Γ. Here k is in the reciprocal axes of the conventional cell."]}, "run_times": {"relaxation_and_ground_state": ["The learned potential PET-MAD, first guess at the structure, which DFT may not use (74 atoms): 35 s on 4 vCPUs (AMD EPYC).", "r²SCAN+rVV10 single point, 3 runs (74 atoms): from 8 s (12 k-points) to 35 s (16 k-points, spin-polarised) on 16 vCPUs, summing to 73 s.", "r²SCAN+rVV10 relaxation, 4 runs (74 atoms): from 13 s (16 k-points, 2 steps) to 95 s (12 k-points, 14 steps) on 16 vCPUs, summing to 4.1 min.", "r²SCAN+rVV10 single point with band energies, 2 runs (74 atoms, 16 k-points): 20 s (bands at 30 k-points) and 2.1 min (bands at 61 k-points) on 16 vCPUs.", "r²SCAN+rVV10+SOC single point with band energies (74 atoms, 12 k-points, bands at 14 k-points): 48 s on 16 vCPUs (Intel Xeon).", "Together these used 2.3 vCPU-hours."]}}